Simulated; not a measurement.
{"formula": "Sm3Co3Ga", "space_group": "Cmcm", "property": "electric field gradients and quadrupole couplings", "method": {"name": "r²SCAN", "program": "our DFT code", "known_error": "In our tests on 74 crystals, none a known magnet or with a U, 83 quadrupole couplings lay typically 10% from the measured ones, but small ones can be far off, and in four salts with nearly degenerate d orbitals Fe's Mössbauer splittings were mostly 1.6 to 3 times too large."}, "notes": ["The gradients are for atoms at rest. Vzz is the tensor's principal value of largest size. A coupling is the size of eQVzz/h, for the isotope's tabulated quadrupole moment Q (Stone, IAEA, INDC(NDS)-0833, 2021). A site's number counts its element's sites in the structure's order.", "The gradients are those of the magnetic state, whose order, uneven filling of the orbitals or slight distortion can give a site a gradient or an asymmetry that the structure's symmetry forbids. Where it makes a site's atoms differ, the largest is given. An NQR line leaves out the hyperfine field of that order, which would split it.", "In our tests on five metals of lanthanides with 4f in the core, each relaxed in both codes, our DFT code's and VASP's gradients at atoms other than the lanthanide and Pt differed by up to a quarter, and small ones and their asymmetries by more.", "Any hyperfine field from the 4f moments of Sm is left out.", "The remaining notes are on the crystal's structure and ground state.", "Sm is calculated as trivalent, with its 4f electrons held in the core, so their moment and levels are left out. Its PAW file is pslibrary's, regenerated with an added f projector that was set by agreement with VASP.", "r²SCAN puts the magnetic metals Cr, Fe and Co too low in energy beside many of their compounds, so one that has been made can seem unstable, most of all where that element is among its competing phases.", "r²SCAN can give a metal moments that are too large, or that the real one lacks, and can choose the wrong order."], "caution": "Some of these results are doubtful; see the notes after them.", "structure": {"cell": {"a": 4.278, "b": 10.446, "c": 12.588}, "sites": [["Sm", "4c", 0, -0.0184, 0.25], ["Sm", "8f", 0, 0.2705, 0.1061], ["Co", "4c", 0, 0.664, 0.25], ["Co", "8f", 0, 0.4349, 0.5865], ["Ga", "4a", 0, 0, 0]], "relaxed_in": "r²SCAN", "starting_structure": "a calculated one from the Materials Project"}, "values": {"sites": {"Sm1": {"Vzz_1e21_V_per_m2": null}, "Sm2": {"Vzz_1e21_V_per_m2": null}, "Co1": {"Vzz_1e21_V_per_m2": -0.85, "asymmetry": 0.76, "isotope": "59Co", "quadrupole_coupling_size_MHz": 8.6, "highest_NQR_line_MHz": 1.73}, "Co2": {"Vzz_1e21_V_per_m2": 2.89, "asymmetry": 0.88, "isotope": "59Co", "quadrupole_coupling_size_MHz": 29.3, "highest_NQR_line_MHz": 5.76}, "Ga": {"Vzz_1e21_V_per_m2": 5.68, "asymmetry": 0.89, "Vzz_axis": "at 90° to its shortest bond (to Co)", "isotope": "69Ga", "quadrupole_coupling_size_MHz": 23.5, "highest_NQR_line_MHz": 13.2}}}, "ground_state": {"method": "r²SCAN", "program": "our DFT code", "energy_above_hull_meV_per_atom": 50, "magnetic_order_without_4f_moments": "antiferromagnetic"}, "notes_on_the_results": {"notes": ["In 10²¹ V/m², Vzz comes out as +7.27 (asymmetry 0.53) at Sm1 and +14.9 (asymmetry 0.56) at Sm2. That isn't given as a value, since the 4f electrons are frozen as a round shell, which leaves out their own gradient.", "By Löwdin's projections, Ga's p orbital along the axis of Vzz holds 0.88 electrons, and the two across it 0.91 each on average. These counts move charge from anions to cations, so they compare only between sites with like neighbours, and to about 0.03 electron. In our tests an imbalance of under 0.2 electron followed the gradient poorly.", "At Co1 and Co2, a coarser mesh of k-points may change the gradient by up to a quarter, or by 0.04 × 10²¹ V/m² where it is small.", "Where the asymmetry is near 1, Vzz's sign and axis say little."]}, "run_times": {"this_property": ["Our DFT code, r²SCAN single point with electric field gradients, 2 runs (28 atoms, spin-polarised): 82 s (96 k-points) and 92 s (192 k-points) on 16 vCPUs (AMD EPYC).", "Our DFT code, r²SCAN single point (28 atoms, 162 k-points, spin-polarised): 1.8 min on 16 vCPUs (AMD EPYC).", "Together these used 75 vCPU-minutes."]}}